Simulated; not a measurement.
{"film": "amorphous In–Ga–Zn oxide (In:Ga:Zn = 3:2:1)", "defect": "one added H", "series": "Added H atoms in amorphous In–Ga–Zn oxide (In:Ga:Zn = 3:2:1), from site to site", "method": "Plane-wave PAW DFT in our DFT code, at the one k-point (¼, ¼, ¼) and at the film's own fixed lattice. r²SCAN found the structures, with the middle of a smooth cutoff at 330 eV in the searches and then at 540 eV. HSE06, DD-PBE0 and HISS are single points at those structures, at 510 eV. DD-PBE0 has 1/ε∞ = 0.267 of exact exchange, by the film's calculated ε∞, and HISS is a double range-separated hybrid. An even number of electrons was relaxed without spin, and then tested for a lower magnetic state in r²SCAN, but in the hybrids only at saddles with a narrow gap. \"HSE06, relaxed\" is no single point, but has each structure converged again in HSE06. At each charge DFT relaxed starting structures about the site, and for a full shell that stayed there a learned potential proposed more. The lowest form at the site was taken, which needn't be the lowest in the cell. Where hops were searched, it then settled, step by step, into any lower minimum that it reaches with its electrons kept, either over less than 0.2 eV or, if that minimum is no hop away, by a way no higher than its lowest hop. Values are for the settled form unless they say otherwise. H was searched throughout one sphere, of radius 3.5 Å about an O, so its forms lie at different places. At +1 it's a hydroxyl. At −1 it was searched as H⁻ on metal, and separately as a hydroxyl beside two electrons that metals trap within 4.2 Å of the H, and a level takes the lower of those in each method unless it says otherwise. That second search mostly began by drawing two metals together as the O between them made way. It had no learned potential, hops or settling, so how fast its form arises is unknown, and charge 0 wasn't started from it. A hop moves an O or H by over 1.5 Å to another site, or changes what an H is bonded to. It keeps any trapped electrons at every minimum and saddle on its way, and in r²SCAN has a barrier back of at least 0.15 eV. Its barrier is r²SCAN's highest saddle over the start, with no zero-point energy or correction for images. Where it has several, those within 0.1 eV of that one were tested too, and some lower ones, as where its prefactor is large. Its rate adds the waiting time over any of them that lengthens the wait by a quarter or more in some method. An untested one may still be the slowest. A rate is along that one way, and counts no time in any minimum but the start. A hop's end may fall further. A single hop may be undone, so these aren't the activation energies of diffusion. Climbing-image nudged elastic bands (NEBs) ran towards the likeliest neighbouring minima. A saddle was sought at each hump, and any that converged was relaxed down both sides, until saddles, or NEBs with no hump, joined the two ends, or a few rounds had run. The lowest hops found are given, with each sort of end in turn. Rates are from harmonic transition-state theory with quantum modes and no thermal expansion, times Skodje and Truhlar's tunnelling factor for a parabolic barrier. A prefactor is one saddle's rate divided by exp(−barrier/kT), so it includes the zero-point energy, which the barrier leaves out. Every method's rate has r²SCAN's prefactor, in which any other mode within 15 cm⁻¹ of zero counts as 15. The modes are the whole cell's, at the lower cutoff. Structures and charges are r²SCAN's. In, Ga and Zn count as bonded to O within 2.65, 2.35 and 2.5 Å, and to H within 2.45, 2.2 and 2.25. A bond to O is broken or made if it passes that by 0.15 Å on both sides. Coordinates are in Å from the O, the vacant site, the H or the middle of two H.", "film's_making": "The film is modelled by 8 cubic, periodic and stoichiometric cells of 174 atoms, with no surface and no hydrogen of their own. A learned potential cooled each from a melt, at 10 K/ps from 1,900 to 700 K, at no pressure. r²SCAN relaxed the cells to zero pressure, though a cube keeps a shear stress of about 1 GPa, and aged them: it put a vacancy (neutral, and +2) or a proton at each O, or a hydride beside each metal atom, relaxed, undid that and relaxed again, and kept any form that was over 0.04 eV lower with no O–O or metal–metal bond. A wider search can still find lower ones. A sputtered or ALD film isn't made so, and its structure may differ.", "known_errors": "At 34 sites r²SCAN's search was repeated with twice the effort and another seed. Of their 50 lowest barriers, 37 stayed within 0.05 eV. The rest moved by a median of 24%, and three several-fold, mostly as the defect began in another form. At the full cutoff and with opposite finite differences, 12 hops' r²SCAN prefactors moved by 0.08 of a decade (root mean square; 20%), but the harmonic approximation itself wasn't tested. Converged again in cells eight times as large, in r²SCAN at the lower cutoff, 61 barriers moved by 0.10 eV (root mean square; 12% of their mean), and most where the defect rearranges the film widely. Nine more had saddles whose filled level lay over r²SCAN's conduction edge or within 0.3 eV of it, and at least four of those ionised. Even with their electrons kept at the defect, the nine fell by 25% on average (17% in HSE06 at those structures), and two by over 75%. At the same structures, 31 r²SCAN barriers differed in VASP by 0.05 eV (root mean square; 6%). Against the RPA at the same structures, 36 barriers of defects with H were on average 12% lower in r²SCAN, and 7 to 8% in HSE06 and DD-PBE0, while HISS's scattered by 12%. For 24 of bare vacancies, the root mean square difference was 5% in HSE06 and DD-PBE0, 10% in r²SCAN and 14% in HISS. ", "lab_check": "We found no measurement of single hops in a film, or of H⁻'s, so only H⁺'s long-range diffusion was tested. For H⁺ in crystalline In₂O₃, HSE06's diffusivity at 450 °C was 6 times the measured one, within our bar of 30 times, but its activation energy was 44% (0.21 eV) too high, which misses our bar of 25%. In amorphous InGaZnO₄, HSE06's diffusivity (a geometric mean of eight cells) was off from four measured ones by a factor of 12 (from the logarithms' root mean square), within the bar of 30, being about 12 times too low at 100 °C and 19 times too high at 400. Its activation energy was 54% (0.44 eV) over the slope through those four, which misses the bar of 25%, and the other methods' were 46 to 68% over. The search was widened after the first comparison, in which HSE06 had a factor of 14 and 61%. The four are from one study, by way of a later paper's figure, of films rich in H whose ratio we took to be 1:1:1, and don't lie on one line: deuterium's slope up to 200 °C is 0.89 eV, and H's from 300 °C is 1.29. In crystalline ZnO, where we set no bar as measured slopes disagree, HSE06's diffusivity at 300 °C was about 85 times two measured ones, which traps may lower. Models of films' anneals and transistors' drift that were built on like calculations have missed their tests against measurements.", "cell": {"atoms": "In36 Ga24 Zn12 O102", "side_Å": 12.99, "film's_density_g/cm³": 6.15}, "site": "cell 3, site 121, an O that was chosen at random, apart from its cell's others", "charges": [{"charge": "+1", "start": {"hydrogen_is": "a hydroxyl", "hydrogen": [{"nearest_O_Å": 0.972, "next_O_Å": 2.48, "between_those_O_Å": 3.35, "nearest_O's_metals": "Ga at 2.04 Å (5 O), In at 2.22 Å (6 O), In at 2.41 Å (6 O)", "Bader_charge_e": 0.58}]}, "search": "15 relaxations at neighbouring places, 27 NEBs and 29 saddles", "hops": [{"hop": "the proton moves to another O", "saddles_on_the_way": 2, "at_the_highest": "H turns on its O", "H_moves_Å": [2.75], "film's_change": {"furthest_move": "In by 1.03 Å", "move_over_0.5_Å": "1 In", "bonds_broken": "2 In–O, 1 Ga–O and 1 Zn–O", "bonds_made": "2 In–O and 1 Zn–O"}, "saddle": {"its_unstable_mode_moves_most": "H", "hydrogen": [{"nearest_O_Å": 0.98, "next_O_Å": 1.78, "between_those_O_Å": 2.55, "nearest_O's_metals": "In at 2.14 Å (6 O), In at 2.20 Å (6 O), In at 2.36 Å (6 O)", "Bader_charge_e": 0.62}], "atoms_within_3.5_Å_of_the_moving_H_xyz": "H 0.00 0.00 0.00; O 0.71 -0.43 0.52; O -1.25 -0.63 -1.10; In 0.50 -1.95 -1.27; O 0.37 2.06 -1.21; In -0.21 -1.39 2.19; In -0.05 2.60 0.74; In -1.01 0.99 -2.40; O -0.52 0.66 2.82; In 2.85 -0.91 0.68; O -2.05 2.08 1.07; O -0.08 -3.09 0.59; O 0.74 -0.59 -3.09; O 3.17 0.86 -0.49", "imaginary_wavenumber_cm⁻¹": 148}, "end": {"hydrogen_is": "a hydroxyl", "hydrogen": [{"nearest_O_Å": 0.985, "next_O_Å": 1.86, "between_those_O_Å": 2.83, "nearest_O's_metals": "In at 2.16 Å (6 O), In at 2.20 Å (6 O), In at 2.23 Å (6 O)", "Bader_charge_e": 0.62}]}, "end_over_the_start_eV": {"r²SCAN": 0.45, "HSE06": 0.46, "DD-PBE0": 0.46, "HISS": 0.53, "HSE06, relaxed": 0.45}, "barrier_eV": {"r²SCAN": 0.77, "HSE06": 0.8, "DD-PBE0": 0.81, "HISS": 0.9, "HSE06, relaxed": 0.8}, "barrier's_range_across_methods": {"eV": 0.13, "percent_of_their_mean": 16}, "zero-point_change_eV": -0.04, "rates": {"100 °C": {"prefactor_THz": 15.0, "log10_of_the_rate_per_second": {"r²SCAN": 2.8, "HSE06": 2.4, "DD-PBE0": 2.2, "HISS": 1.0, "HSE06, relaxed": 2.4}, "range_in_decades": 1.8, "H's_rate_over_D's": 1.3}, "250 °C": {"prefactor_THz": 12.0, "log10_of_the_rate_per_second": {"r²SCAN": 5.7, "HSE06": 5.4, "DD-PBE0": 5.3, "HISS": 4.4, "HSE06, relaxed": 5.4}, "range_in_decades": 1.3, "H's_rate_over_D's": 1.2}, "400 °C": {"prefactor_THz": 11.0, "log10_of_the_rate_per_second": {"r²SCAN": 7.3, "HSE06": 7.1, "DD-PBE0": 7.0, "HISS": 6.3, "HSE06, relaxed": 7.1}, "range_in_decades": 1.0, "H's_rate_over_D's": 1.2}}}, {"hop": "the proton moves to another O", "saddles_on_the_way": 1, "H_moves_Å": [1.76], "film's_change": {"furthest_move": "O by 0.65 Å", "move_over_0.5_Å": "1 O", "bonds_broken": "1 Zn–O", "bonds_made": "1 In–O"}, "saddle": {"its_unstable_mode_moves_most": "H", "hydrogen": [{"nearest_O_Å": 1.228, "next_O_Å": 1.33, "between_those_O_Å": 2.54, "nearest_O's_metals": "Ga at 2.01 Å (5 O), In at 2.20 Å (5 O), In at 2.24 Å (6 O)", "Bader_charge_e": 0.61}], "atoms_within_3.5_Å_of_the_moving_H_xyz": "H 0.00 0.00 0.00; O -0.02 0.99 0.73; O 0.33 -0.92 -0.91; In 2.22 1.00 0.73; O -0.69 1.60 -2.00; In 1.01 0.42 -2.50; Ga -1.02 -2.25 -1.43; O -2.30 -0.96 1.40; In -1.13 2.65 -0.19; Ga 0.01 1.10 2.74; O 2.74 -1.12 0.42; O 1.51 -0.09 2.68; O 2.41 1.44 -1.31; O -2.46 -1.10 -1.54; In 1.76 -2.16 2.05; In 2.21 -2.41 -1.24", "imaginary_wavenumber_cm⁻¹": 1309}, "end": {"hydrogen_is": "a hydroxyl", "hydrogen": [{"nearest_O_Å": 0.989, "next_O_Å": 1.95, "between_those_O_Å": 2.85, "nearest_O's_metals": "Ga at 1.99 Å (5 O), In at 2.20 Å (5 O), In at 2.38 Å (6 O)", "Bader_charge_e": 0.63}]}, "end_over_the_start_eV": {"r²SCAN": 0.17, "HSE06": 0.25, "DD-PBE0": 0.27, "HISS": 0.39, "HSE06, relaxed": 0.25}, "barrier_eV": {"r²SCAN": 0.82, "HSE06": 0.93, "DD-PBE0": 0.96, "HISS": 1.13, "HSE06, relaxed": 0.91}, "barrier's_range_across_methods": {"eV": 0.31, "percent_of_their_mean": 32}, "zero-point_change_eV": -0.15, "rates": {"100 °C": {"prefactor_THz": 3800.0, "log10_of_the_rate_per_second": {"r²SCAN": 4.5, "HSE06": 3.0, "DD-PBE0": 2.7, "HISS": 0.3, "HSE06, relaxed": 3.2}, "range_in_decades": 4.1, "H's_rate_over_D's": 8.7}, "250 °C": {"prefactor_THz": 520.0, "log10_of_the_rate_per_second": {"r²SCAN": 6.8, "HSE06": 5.8, "DD-PBE0": 5.5, "HISS": 3.8, "HSE06, relaxed": 5.9}, "range_in_decades": 3.0, "H's_rate_over_D's": 3.8}, "400 °C": {"prefactor_THz": 210.0, "log10_of_the_rate_per_second": {"r²SCAN": 8.2, "HSE06": 7.4, "DD-PBE0": 7.2, "HISS": 5.9, "HSE06, relaxed": 7.5}, "range_in_decades": 2.3, "H's_rate_over_D's": 2.8}}}, {"hop": "the proton moves to another O", "saddles_on_the_way": 1, "H_moves_Å": [1.34], "film's_change": {"furthest_move": "O by 0.66 Å", "move_over_0.5_Å": "2 O", "bonds_made": "1 In–O"}, "saddle": {"its_unstable_mode_moves_most": "H", "hydrogen": [{"nearest_O_Å": 1.241, "next_O_Å": 1.25, "between_those_O_Å": 2.43, "nearest_O's_metals": "Ga at 1.97 Å (5 O), In at 2.18 Å (6 O), In at 2.42 Å (6 O)", "Bader_charge_e": 0.6}], "atoms_within_3.5_Å_of_the_moving_H_xyz": "H 0.00 0.00 0.00; O 0.64 -1.06 0.01; O -0.34 1.11 -0.44; In 1.53 0.26 -1.48; O -2.17 -1.30 -0.37; Ga -0.72 -2.44 -0.35; Zn -2.42 0.59 -0.92; O 0.52 1.49 2.30; In -0.90 2.48 1.19; O 2.76 1.31 -0.19; In 2.45 0.79 1.82; O 0.46 -0.88 -3.11; O -1.92 -1.02 2.57; O -1.77 1.01 -2.81", "imaginary_wavenumber_cm⁻¹": 1216}, "end": {"hydrogen_is": "a hydroxyl", "hydrogen": [{"nearest_O_Å": 0.978, "next_O_Å": 1.97, "between_those_O_Å": 2.69, "nearest_O's_metals": "Zn at 2.18 Å (6 O), In at 2.21 Å (6 O), In at 2.30 Å (6 O)", "Bader_charge_e": 0.6}]}, "end_over_the_start_eV": {"r²SCAN": 0.41, "HSE06": 0.45, "DD-PBE0": 0.47, "HISS": 0.57, "HSE06, relaxed": 0.45}, "barrier_eV": {"r²SCAN": 0.84, "HSE06": 0.91, "DD-PBE0": 0.93, "HISS": 1.09, "HSE06, relaxed": 0.91}, "barrier's_range_across_methods": {"eV": 0.25, "percent_of_their_mean": 27}, "zero-point_change_eV": -0.16, "rates": {"100 °C": {"prefactor_THz": 3200.0, "log10_of_the_rate_per_second": {"r²SCAN": 4.1, "HSE06": 3.2, "DD-PBE0": 2.9, "HISS": 0.7, "HSE06, relaxed": 3.2}, "range_in_decades": 3.4, "H's_rate_over_D's": 6.8}, "250 °C": {"prefactor_THz": 540.0, "log10_of_the_rate_per_second": {"r²SCAN": 6.6, "HSE06": 6.0, "DD-PBE0": 5.8, "HISS": 4.2, "HSE06, relaxed": 5.9}, "range_in_decades": 2.4, "H's_rate_over_D's": 3.6}, "400 °C": {"prefactor_THz": 240.0, "log10_of_the_rate_per_second": {"r²SCAN": 8.1, "HSE06": 7.6, "DD-PBE0": 7.4, "HISS": 6.2, "HSE06, relaxed": 7.5}, "range_in_decades": 1.9, "H's_rate_over_D's": 2.7}}}]}, {"charge": "−1", "start": {"hydrogen_is": "H on metal", "hydrogen": [{"nearest_O_Å": 2.317, "its_metals": "Ga at 1.67 Å (4 O), Zn at 1.69 Å (3 O)", "Bader_charge_e": -0.46}]}, "search": "22 relaxations at neighbouring places, 12 NEBs and 19 saddles", "ionising": "It can give electrons to the conduction band, as it becomes a hydroxyl. In r²SCAN the lowest such way found has its top 0.85 eV over the start. That is only an upper bound, and has no rate, since the band lies well over its true edge at this k-point. That way is lower than any hop that was found at this charge, so in r²SCAN it would probably ionise first.", "hops": [{"hop": "H moves among the metals", "saddles_on_the_way": 2, "H_moves_Å": [3.71], "film's_change": {"furthest_move": "O by 1.72 Å", "move_over_0.5_Å": "2 O and 1 Zn", "bonds_broken": "2 In–O, 1 Ga–O and 1 Zn–O", "bonds_made": "3 In–O and 2 Zn–O"}, "saddle": {"its_unstable_mode_moves_most": "H", "hydrogen": [{"nearest_O_Å": 2.136, "its_metals": "Ga at 1.65 Å (3 O), Ga at 1.80 Å (4 O), In at 2.41 Å (6 O)", "Bader_charge_e": -0.47}], "atoms_within_3.5_Å_of_the_moving_H_xyz": "H 0.00 0.00 0.00; Ga -0.83 1.40 0.23; Ga 1.09 0.27 -1.41; O 0.95 -1.83 0.55; O -0.15 1.67 -1.53; O -0.04 -1.26 -1.99; O -0.10 1.40 1.91; O -1.57 -1.19 1.36; In 0.23 -0.67 2.30; In -1.00 -2.31 -0.34; O 2.58 1.24 -0.75; O -2.18 2.62 0.20", "imaginary_wavenumber_cm⁻¹": 204}, "end": {"hydrogen_is": "H on metal", "hydrogen": [{"nearest_O_Å": 2.322, "its_metals": "Ga at 1.60 Å (4 O), In at 2.02 Å (5 O)", "Bader_charge_e": -0.46}]}, "end_over_the_start_eV": {"r²SCAN": 0.27, "HSE06": 0.3, "DD-PBE0": 0.3, "HISS": 0.27, "HSE06, relaxed": 0.31}, "barrier_eV": {"r²SCAN": 1.7, "HSE06": 1.75, "DD-PBE0": 1.76, "HISS": 1.84, "HSE06, relaxed": 1.74}, "barrier's_range_across_methods": {"eV": 0.14, "percent_of_their_mean": 8}, "zero-point_change_eV": -0.02, "rates": {"100 °C": {"prefactor_THz": 6.0, "log10_of_the_rate_per_second": {"r²SCAN": -10.2, "HSE06": -10.9, "DD-PBE0": -11.0, "HISS": -12.1, "HSE06, relaxed": -10.7}, "range_in_decades": 1.8, "H's_rate_over_D's": 1.2}, "250 °C": {"prefactor_THz": 5.9, "log10_of_the_rate_per_second": {"r²SCAN": -3.6, "HSE06": -4.1, "DD-PBE0": -4.2, "HISS": -4.9, "HSE06, relaxed": -4.0}, "range_in_decades": 1.3, "H's_rate_over_D's": 1.1}, "400 °C": {"prefactor_THz": 5.9, "log10_of_the_rate_per_second": {"r²SCAN": 0.0, "HSE06": -0.3, "DD-PBE0": -0.4, "HISS": -1.0, "HSE06, relaxed": -0.2}, "range_in_decades": 1.0, "H's_rate_over_D's": 1.1}}}]}], "note_on_the_runs": "A run of rough relaxations has up to four, with the time of all and the steps of the longest.", "run_times": ["rough r²SCAN relaxations of a search, in our DFT code, 10 runs (175 atoms): 125 to 755 s each on 8 vCPUs (AMD EPYC).", "rough r²SCAN bands, with their saddles and descents, in our DFT code, 39 runs (175 atoms): 89 to 2,393 s each on 8 vCPUs (AMD EPYC).", "r²SCAN saddle search and single point, in our DFT code, 5 runs (175 atoms): 199 to 909 s each on 8 vCPUs (AMD EPYC).", "single points in HSE06, DD-PBE0, HISS, with the search for lower states, in our DFT code, 8 runs (175 atoms): 38 to 46 s each on one H200.", "HSE06 saddle search and single point, in our DFT code, 4 runs (175 atoms): 27 to 36 s each on one H200.", "r²SCAN relaxation and single point, in our DFT code, 4 runs (175 atoms): 158 to 193 s each on 8 vCPUs (AMD EPYC).", "HSE06 relaxation and single point, in our DFT code, 4 runs (175 atoms): 21 to 35 s each on one H200.", "the whole cell's rough r²SCAN force constants, by finite differences, in our DFT code, 5 runs (175 atoms): 179 to 204 s each on one H200.", "the whole cell's rough r²SCAN force constants, by finite differences, in our DFT code, 2 runs (175 atoms): 221 to 229 s each on one H100.", "single points in r²SCAN, HSE06, DD-PBE0, HISS, with the search for lower states, in our DFT code, 2 runs (175 atoms): 42 to 45 s each on one H100."]}